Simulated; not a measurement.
{"formula": "C11H17Br2InN4OS", "space_group": "P-1", "property": "orbital make-up of the electronic states", "method": {"name": "r²SCAN+rVV10, with Löwdin's projections of the states", "program": "our DFT code", "known_error": "In our tests on 61 crystals, our DFT code and VASP agreed within 0.05 eV on a centre and 1 point on a share nine times in ten, but another choice of orbitals often changes a share by 10 to 60% of itself, and typically moves a centre by 0.1 eV, or by 0.3 for an early metal's d and 0.7 for a metal's p."}, "notes": ["Our DFT code projects the states on free atoms' orbitals, made orthogonal by Löwdin's method, and our own script averages over energy, so counts and shares are approximate.", "A shell's centre is the mean energy of the middle 80% of its filled states, over all its element's atoms, and its marks are the means around their 10% and 90% points. Its count includes its share of the bonds, so a formally empty shell has one too.", "What a shell has below the lowest energy that is counted, as in the 2s bands of N, O and F, is left out, so its count can be short.", "Energies are from the valence-band top, and states are counted down to −12 eV, or −17 for In 5s. A shell may have gaps between its marks, so its centre is a mean and needn't be a level. Weight in a distant band can pull a mark far out, and the centre too.", "The shares of the highest filled and the lowest empty state are means over any states that are degenerate with them. Those within 0.3 eV can differ, since a flatter band nearby can outweigh that state.", "The rest of the states lies in shells that aren't named, such as most elements' outer s, or in no orbital, as between the atoms.", "These states are calculated without spin–orbit coupling, which would split Br 4p and In 5p.", "The remaining notes are on the crystal's structure and ground state.", "In a crystal of molecules, the gap in r²SCAN+rVV10 was typically 35 to 45% narrower than by G₀W₀ in our tests."], "structure": {"cell": {"a": 7.063, "b": 9.985, "c": 12.24, "alpha": 82.76, "beta": 75.5, "gamma": 72.39}, "sites": [["N", "2i", -0.0004, 0.3955, 0.2355], ["N", "2i", 0.0809, 0.5194, 0.679], ["N", "2i", 0.1641, 0.2059, 0.0767], ["N", "2i", 0.2493, 0.4873, 0.4966], ["H", "2i", 0.0451, 0.6449, 0.1899], ["H", "2i", 0.091, 0.3359, 0.5617], ["H", "2i", 0.1304, 0.6268, 0.0418], ["H", "2i", 0.2083, 0.0088, 0.0237], ["H", "2i", 0.233, 0.6207, 0.3494], ["H", "2i", 0.2498, 0.0447, 0.4638], ["H", "2i", 0.3046, 0.5646, 0.1289], ["H", "2i", 0.3502, 0.2812, 0.5674], ["H", "2i", 0.3801, 0.9192, 0.3597], ["H", "2i", 0.3338, 0.4706, 0.9296], ["H", "2i", 0.3965, 0.4466, 0.3299], ["H", "2i", 0.2815, 0.2956, 0.4353], ["H", "2i", 0.3959, 0.1623, 0.2519], ["H", "2i", 0.4137, 0.0539, 0.8334], ["H", "2i", 0.4725, 0.5713, 0.3868], ["H", "2i", 0.4812, 0.2898, 0.7865], ["H", "2i", 0.4932, 0.9649, 0.6087], ["In", "2i", 0.0307, 0.8246, 0.7493], ["C", "2i", 0.107, 0.4368, 0.1415], ["C", "2i", 0.1474, 0.5764, 0.1245], ["C", "2i", 0.1714, 0.5748, 0.5821], ["C", "2i", 0.1949, 0.3349, 0.0535], ["C", "2i", 0.2403, 0.1095, -0.0007], ["C", "2i", 0.2422, 0.3415, 0.5167], ["C", "2i", 0.3095, 0.3674, 0.9482], ["C", "2i", 0.3428, 0.5346, 0.3844], ["C", "2i", 0.3553, 0.1353, 0.8934], ["C", "2i", 0.361, 0.0251, 0.3834], ["C", "2i", 0.3906, 0.2664, 0.8682], ["O", "2i", 0.285, 0.1276, 0.3001], ["S", "2i", 0.1976, 0.7448, 0.5536], ["Br", "2i", 0.0162, 0.9109, 0.2621], ["Br", "2i", 0.3541, 0.7514, 0.8463]], "relaxed_in": "r²SCAN+rVV10", "starting_structure": "a measured one from the Crystallography Open Database"}, "values": {"filled_shells": {"N 2p": {"electrons_per_atom": 3.3, "centre_eV": -4.9, "lower_mark_eV": -9.1, "upper_mark_eV": -0.6}, "H 1s": {"electrons_per_atom": 0.6, "centre_eV": -5.72, "lower_mark_eV": -9.2, "upper_mark_eV": -3.2}, "In 5s": {"electrons_per_atom": 0.8, "centre_eV": -6.32, "lower_mark_eV": -12.6, "upper_mark_eV": -3.1}, "In 5p": {"electrons_per_atom": 1.0, "centre_eV": -3.64, "lower_mark_eV": -7.3, "upper_mark_eV": -1.6}, "C 2p": {"electrons_per_atom": 2.8, "centre_eV": -5.62, "lower_mark_eV": -9.3, "upper_mark_eV": -2.5}, "O 2p": {"electrons_per_atom": 4.5, "centre_eV": -5.0, "lower_mark_eV": -8.4, "upper_mark_eV": -2.0}, "S 3p": {"electrons_per_atom": 4.3, "centre_eV": -2.12, "lower_mark_eV": -5.9, "upper_mark_eV": -0.7}, "Br 4p": {"electrons_per_atom": 5.5, "centre_eV": -1.84, "lower_mark_eV": -3.4, "upper_mark_eV": -1.3}}, "shares_within_0.3_eV_of_the_valence_band_top_percent": {"N 2p": 55, "C 2p": 31, "H 1s": 7, "S 3p": 4, "Br 4p": 1, "the rest": 1}, "shares_within_0.3_eV_of_the_conduction_band_bottom_percent": {"C 2p": 54, "N 2p": 36, "H 1s": 3, "In 5p": 2, "S 3p": 1, "Br 4p": 1, "the rest": 3}, "shares_of_the_highest_filled_state_percent": {"N 2p": 53, "C 2p": 34, "S 3p": 6, "H 1s": 4, "Br 4p": 2, "the rest": 1}, "shares_of_the_lowest_empty_state_percent": {"C 2p": 53, "N 2p": 37, "H 1s": 3, "In 5p": 2, "S 3p": 1, "Br 4p": 1, "the rest": 4}}, "ground_state": {"method": "r²SCAN+rVV10", "program": "our DFT code", "energy_above_hull_meV_per_atom": 209, "magnetic_order": "none"}, "run_times": {"this_property": ["Our DFT code, r²SCAN+rVV10 single point with density of states (74 atoms, 36 k-points, 270-point k-mesh for the density of states): 3.3 min on 16 vCPUs (AMD EPYC)."]}}